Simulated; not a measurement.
{"formula": "Zr2NbCu", "space_group": "P4/mmm", "property": "electric field gradients and quadrupole couplings", "method": {"name": "r²SCAN", "program": "dft", "known_error": "In our tests on 74 crystals, 83 quadrupole couplings of various elements lay typically 10% from the measured ones, and within 25% four times in five, though small ones can be far off."}, "notes": ["The gradients are for atoms at rest. Vzz is the tensor's principal value of largest size. A coupling is the size of eQVzz/h, for the isotope's tabulated quadrupole moment Q (Stone, IAEA, INDC(NDS)-0833, 2021)."], "caution": "Some of these results are doubtful; see the notes after them.", "structure": {"cell": {"a": 3.399, "c": 6.493}, "sites": [["Zr", "2g", 0, 0, 0.2554], ["Nb", "1c", 0.5, 0.5, 0], ["Cu", "1d", 0.5, 0.5, 0.5]], "relaxed_in": "r²SCAN", "starting_structure": "a calculated one from the Alexandria database"}, "values": {"sites": {"Zr": {"Vzz_1e21_V_per_m2": 6.51, "asymmetry": 0.0, "isotope": "91Zr", "quadrupole_coupling_size_MHz": 27.7, "highest_NQR_line_MHz": 8.31}, "Nb": {"Vzz_1e21_V_per_m2": 7.44, "asymmetry": 0.0, "isotope": "93Nb", "quadrupole_coupling_size_MHz": 57.5, "highest_NQR_line_MHz": 9.59}, "Cu": {"Vzz_1e21_V_per_m2": -2.33, "asymmetry": 0.0, "Vzz_axis": "along c", "isotope": "63Cu", "quadrupole_coupling_size_MHz": 12.4, "highest_NQR_line_MHz": 6.2}}}, "ground_state": {"method": "r²SCAN", "program": "dft", "energy_above_hull_meV_per_atom": 90, "magnetic_order": "none"}, "notes_on_the_results": {"notes": ["By Löwdin's projections, Cu's d orbitals hold 9.66 electrons, and dxy + dx²−y² − (dxz + dyz)/2 − dz² is +0.02, with z along the axis of Vzz. These counts move charge from anions to cations, so they compare only between sites with like neighbours, and to about 0.03 electron. A positive imbalance makes Vzz more positive, but uneven p orbitals, which aren't counted, often outweigh it.", "At Zr and Nb, a coarser mesh of k-points may change the gradient by up to a quarter, or by 0.04 × 10²¹ V/m² where it is small."]}, "run_times": {"this_property": ["r²SCAN single point with electric field gradients (4 atoms, 12,696 k-points): 26 s on 16 vCPUs (Intel Xeon).", "r²SCAN single point with electric field gradients (4 atoms, 5,202 k-points): 39 s on 4 vCPUs (Intel Xeon).", "r²SCAN single point (4 atoms, 2,744 k-points): 39 s on 4 vCPUs (Intel Xeon).", "Together these used 12 vCPU-minutes."]}}